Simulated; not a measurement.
{"formula": "Sc3Hf2", "space_group": "C2/c", "property": "orbital make-up of the electronic states", "method": {"name": "r²SCAN, with Löwdin's projections of the states", "program": "our DFT code", "known_error": "In our tests on 61 crystals, our DFT code and VASP agreed within 0.05 eV on a centre and 1 point on a share nine times in ten, but another choice of orbitals often changes a share by 10 to 60% of itself, and typically moves a centre by 0.1 eV, or by 0.3 for an early metal's d and 0.7 for a metal's p."}, "notes": ["Our DFT code projects the states on free atoms' orbitals, made orthogonal by Löwdin's method, and our own script averages over energy, so counts and shares are approximate.", "A shell's centre is the mean energy of the middle 80% of its filled states, over all its element's atoms, and its marks are the means around their 10% and 90% points. Its count includes its share of the bonds, so a formally empty shell has one too.", "Energies are from the Fermi level, and states are counted down to −17 eV. A shell may have gaps between its marks, so its centre is a mean and needn't be a level. Weight in a distant band can pull a mark far out, and the centre too.", "Densities of states are of both spins, and are converged to about 5%, except beside narrow peaks and in dips. Those at the Fermi level are averaged over about 0.1 eV, so beside a steep edge they take in its tail.", "The rest of the states lies in shells that aren't named, such as most elements' outer s, or in no orbital, as between the atoms. Most metals' empty p shells aren't projected on, so their neighbours' counts and shares take in part of that weight.", "The d shell of Sc is wide enough to take in part of the neighbours' states, so its weight in the filled states and at the Fermi level can be too high.", "These states are calculated without spin–orbit coupling, which would split Hf 5d."], "caution": "The crystal's structure or ground state is in some doubt; see the notes after the results.", "structure": {"cell": {"a": 10.625, "b": 5.68, "c": 8.279, "beta": 110.26}, "sites": [["Sc", "4e", 0, 0.1656, 0.25], ["Sc", "8f", 0.1966, 0.1658, 0.6503], ["Hf", "8f", 0.0991, 0.3342, 0.948]], "relaxed_in": "r²SCAN", "starting_structure": "a calculated one from the Alexandria database"}, "values": {"filled_shells": {"Sc 3d": {"electrons_per_atom": 1.8, "centre_eV": -1.01, "lower_mark_eV": -2.4, "upper_mark_eV": -0.2}, "Hf 5d": {"electrons_per_atom": 3.2, "centre_eV": -1.1, "lower_mark_eV": -2.4, "upper_mark_eV": -0.2}}, "states_at_the_fermi_level_per_eV_per_atom": 1.34, "mean_states_per_eV_per_atom_in_ranges_from_the_fermi_level": {"−1.5 to 0 eV": 1.25, "−0.3 to 0 eV": 1.42, "0 to 0.3 eV": 1.01, "0 to 1.5 eV": 1.24}, "shares_at_the_fermi_level_percent": {"Sc 3d": 51, "Hf 5d": 35, "the rest": 14}, "states_at_the_fermi_level_per_eV_per_atom_of_its_element": {"Sc 3d": 1.14, "Hf 5d": 1.15}}, "ground_state": {"method": "r²SCAN", "program": "our DFT code", "energy_above_hull_meV_per_atom": 41, "magnetic_order": "ferromagnetic", "kind_of_order_is_decided_in_this_method": false}, "notes_on_the_results": {"notes": ["Within 1.5 eV of the Fermi level the density of states, per eV and atom and averaged over about 0.1 eV, is highest (1.94) at +1.35 eV. Within 1.5 eV of the Fermi level it is lowest (0.71) at +0.55 eV.", "The remaining notes are on the crystal's structure and ground state.", "The magnetic order is undecided, since the lowest states are too close to rank with confidence. DFT often gives a metal weak moments that the real one lacks, so this one's may not be real.", "The moments vanish in a run with spin–orbit coupling, so the magnetic order that is given may exist only without it."]}, "run_times": {"this_property": ["Our DFT code, r²SCAN single point with density of states, 2 runs (10 atoms, 1,521-point k-mesh for the density of states, spin-polarised): 99 s (245 k-points) and 2.9 min (847 k-points) on 16 vCPUs (AMD EPYC)."]}}